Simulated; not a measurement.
{"series": "Wet etching by H₃PO₄, with 1 further water molecule: Si–NHSiH₃, with NH₂ or F on the centre", "what_changes": "the number of F groups on the centre", "about": "These values are gathered from the members' own records, and the series may have further members that aren't given here. A pair of members is compared in the methods that have both. The methods disagree on it if two put it in opposite orders, each by more than any stated margin, and it's otherwise too close to tell if one is within that margin. Signs are counted likewise. A percentage is null where the mean size is within the margin. Agreement between methods doesn't show that they're right.", "quantities": [{"quantity": "the free-energy barrier at 25 °C, in kJ/mol, as the largest rise from the separate reactants, their complex or an intermediate", "methods_and_checks": ["Each cluster is a free molecule, whose name gives the bond that breaks after a dash, or as atoms 1 and 2 of its SMILES, and one step's rate isn't a film's etch rate. The functionals' values are def2-TZVPD single points by PySCF 2.15.1, in SMD water unless another continuum is named, on B3LYP-D4's structures, which a learned potential proposed, and with B3LYP-D4's vibrations. Any CCSD(T) is Psi4 1.11's DLPNO, with MP2's correction to the basis limit and ωB97M-V's solvation. The separate reactants are the cluster alone, and the etchant with its waters, each at 1 mol/L but for water, which is pure. Every method's barrier is along the path whose top is the lowest found by ωB97M-V, though it may start from a minimum beside that path, and every method's highest free energy is on that same path, which needn't be the lowest by the other methods. These calculations missed their check against measurements. ωB97M-V's barriers are 13 kJ/mol (17%) off on average for molecules in water, and order 49 of 53 clearly different pairs rightly, but its differences are about as far off as the measured ones are large. Against films' etch rates it's 27 kJ/mol (30%) off for Si, Ge and their compounds, and 44 (54%) too low for metals' oxides. It orders only 24 of 35 clear pairs of films rightly, and wrongly makes nitride faster than silica in dilute HF, and Ge slower than Si in H₂O₂."]}, {"quantity": "the path's highest free energy above the separate reactants at 25 °C, in kJ/mol", "methods_and_checks": ["Each cluster is a free molecule, whose name gives the bond that breaks after a dash, or as atoms 1 and 2 of its SMILES, and one step's rate isn't a film's etch rate. The functionals' values are def2-TZVPD single points by PySCF 2.15.1, in SMD water unless another continuum is named, on B3LYP-D4's structures, which a learned potential proposed, and with B3LYP-D4's vibrations. Any CCSD(T) is Psi4 1.11's DLPNO, with MP2's correction to the basis limit and ωB97M-V's solvation. The separate reactants are the cluster alone, and the etchant with its waters, each at 1 mol/L but for water, which is pure. Every method's barrier is along the path whose top is the lowest found by ωB97M-V, though it may start from a minimum beside that path, and every method's highest free energy is on that same path, which needn't be the lowest by the other methods. These calculations missed their check against measurements. ωB97M-V's barriers are 13 kJ/mol (17%) off on average for molecules in water, and order 49 of 53 clearly different pairs rightly, but its differences are about as far off as the measured ones are large. Against films' etch rates it's 27 kJ/mol (30%) off for Si, Ge and their compounds, and 44 (54%) too low for metals' oxides. It orders only 24 of 35 clear pairs of films rightly, and wrongly makes nitride faster than silica in dilute HF, and Ge slower than Si in H₂O₂."], "members": [{"member": "Si(NH₂)₂F–NHSiH₃", "ωB97M-V": 10.7, "PBE0-D3(BJ)": 3.2, "r²SCAN-D4": 2.1, "LC-ωPBE-D3(BJ)": 7.8, "ωB97M-V in C-PCM": 20.5}, {"member": "SiF₃–NHSiH₃", "ωB97M-V": 28.6, "PBE0-D3(BJ)": 30.1, "r²SCAN-D4": 25.8, "LC-ωPBE-D3(BJ)": 31.0, "CCSD(T)": 35.6, "ωB97M-V in C-PCM": 29.7}], "agreement": {"margin": 4.0, "all methods": {"on_each_member's_sign": {"agree": 1, "disagree": 0, "too_close_to_tell": 1}, "on_each_pair's_order": {"agree": 1, "disagree": 0}}, "PBE0-D3(BJ) against ωB97M-V": {"on_each_member's_sign": {"agree": 1, "disagree": 0, "too_close_to_tell": 1}, "on_each_pair's_order": {"agree": 1, "disagree": 0}, "mean_difference": -3.0, "mean_absolute_difference_as_percent_of_the_mean_size": 22.9, "mean_absolute_difference_in_changes_between_members_as_percent_of_their_mean_size": 50.3}, "r²SCAN-D4 against ωB97M-V": {"on_each_member's_sign": {"agree": 1, "disagree": 0, "too_close_to_tell": 1}, "on_each_pair's_order": {"agree": 1, "disagree": 0}, "mean_difference": -5.7, "mean_absolute_difference_as_percent_of_the_mean_size": 29.0, "mean_absolute_difference_in_changes_between_members_as_percent_of_their_mean_size": 32.4}, "LC-ωPBE-D3(BJ) against ωB97M-V": {"on_each_member's_sign": {"agree": 2, "disagree": 0}, "on_each_pair's_order": {"agree": 1, "disagree": 0}, "mean_difference": -0.25, "mean_absolute_difference_as_percent_of_the_mean_size": 13.5, "mean_absolute_difference_in_changes_between_members_as_percent_of_their_mean_size": 29.6}, "ωB97M-V in C-PCM against ωB97M-V": {"on_each_member's_sign": {"agree": 2, "disagree": 0}, "on_each_pair's_order": {"agree": 1, "disagree": 0}, "mean_difference": 5.45, "mean_absolute_difference_as_percent_of_the_mean_size": 27.7, "mean_absolute_difference_in_changes_between_members_as_percent_of_their_mean_size": 48.6}}}, {"quantity": "the free energy of the whole reaction with the neutral reagent, between separate molecules with no explicit water at 25 °C, in kJ/mol", "methods_and_checks": ["Each cluster is a free molecule, whose name gives the bond that breaks after a dash, or as atoms 1 and 2 of its SMILES, and one step's rate isn't a film's etch rate. The functionals' values are def2-TZVPD single points by PySCF 2.15.1, in SMD water unless another continuum is named, on B3LYP-D4's structures, which a learned potential proposed, and with B3LYP-D4's vibrations. Any CCSD(T) is Psi4 1.11's DLPNO, with MP2's correction to the basis limit and ωB97M-V's solvation. The separate reactants are the cluster alone, and the etchant with its waters, each at 1 mol/L but for water, which is pure.", "Against eight measured equilibria, ωB97M-V's net reactions are 28 kJ/mol (109%) too favourable for the four in which HF replaces a borate's OH, and 6 (47%) off on average for the rest."], "members": [{"member": "Si(NH₂)₂F–NHSiH₃", "note": "The form of N[Si](N)(F)OP(=O)(O)O that is used has NH₃(Si) and O(P) in place of the named form's NH₂(Si) and OH(P), since none was found that is clearly lower by ωB97M-V.", "ωB97M-V": -40.1, "PBE0-D3(BJ)": -42.3, "r²SCAN-D4": -47.0, "LC-ωPBE-D3(BJ)": -41.7, "CCSD(T)": -40.8, "ωB97M-V in C-PCM": -34.5}, {"member": "SiF₃–NHSiH₃", "ωB97M-V": -6.0, "PBE0-D3(BJ)": -4.5, "r²SCAN-D4": -9.4, "LC-ωPBE-D3(BJ)": -3.5, "CCSD(T)": -8.1, "ωB97M-V in C-PCM": -10.7}], "agreement": {"margin": 4.0, "all methods": {"on_each_member's_sign": {"agree": 1, "disagree": 0, "too_close_to_tell": 1}, "on_each_pair's_order": {"agree": 1, "disagree": 0}}, "PBE0-D3(BJ) against ωB97M-V": {"on_each_member's_sign": {"agree": 2, "disagree": 0}, "on_each_pair's_order": {"agree": 1, "disagree": 0}, "mean_difference": -0.35, "mean_absolute_difference_as_percent_of_the_mean_size": 8.0, "mean_absolute_difference_in_changes_between_members_as_percent_of_their_mean_size": 10.9}, "r²SCAN-D4 against ωB97M-V": {"on_each_member's_sign": {"agree": 2, "disagree": 0}, "on_each_pair's_order": {"agree": 1, "disagree": 0}, "mean_difference": -5.15, "mean_absolute_difference_as_percent_of_the_mean_size": 22.3, "mean_absolute_difference_in_changes_between_members_as_percent_of_their_mean_size": 10.3}, "LC-ωPBE-D3(BJ) against ωB97M-V": {"on_each_member's_sign": {"agree": 1, "disagree": 0, "too_close_to_tell": 1}, "on_each_pair's_order": {"agree": 1, "disagree": 0}, "mean_difference": 0.45, "mean_absolute_difference_as_percent_of_the_mean_size": 8.9, "mean_absolute_difference_in_changes_between_members_as_percent_of_their_mean_size": 12.0}, "CCSD(T) against ωB97M-V": {"on_each_member's_sign": {"agree": 2, "disagree": 0}, "on_each_pair's_order": {"agree": 1, "disagree": 0}, "mean_difference": -1.4, "mean_absolute_difference_as_percent_of_the_mean_size": 6.1, "mean_absolute_difference_in_changes_between_members_as_percent_of_their_mean_size": 4.1}, "ωB97M-V in C-PCM against ωB97M-V": {"on_each_member's_sign": {"agree": 2, "disagree": 0}, "on_each_pair's_order": {"agree": 1, "disagree": 0}, "mean_difference": 0.45, "mean_absolute_difference_as_percent_of_the_mean_size": 22.3, "mean_absolute_difference_in_changes_between_members_as_percent_of_their_mean_size": 30.2}}}]}